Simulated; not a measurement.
{"formula": "RbKCrO4", "space_group": "P2_1/m", "property": "effective masses", "method": {"name": "r²SCAN without spin–orbit coupling or phonons, as the bare bands' conductivity masses, averaged over each edge's carriers at 300 K", "program": "The DFT code and BoltzTraP2 26.3.1"}, "notes": ["A carrier's mass is the harmonic mean over directions.", "The distance to the next band is the least at one k-point, among the states within 0.1 eV of the edge.", "Values are capped at 50 mₑ. A heavier mass is only rough, and the interpolation's noise can make it far too light.", "Coordinates of k are in the reciprocal axes of the conventional cell.", "The remaining notes are on the crystal's structure and ground state.", "In a chromate or an alkali metal's vanadate, the gap in r²SCAN can be too wide, as four were by 15 to 23% in our tests."], "caution": "Some of these results are doubtful; see the notes after them.", "structure": {"cell": {"a": 5.435, "b": 5.892, "c": 7.962, "beta": 106.02}, "sites": [["Rb", "2e", 0.175, 0.25, 0.1141], ["K", "2e", 0.7948, 0.25, 0.4867], ["Cr", "2e", 0.3958, 0.25, 0.7324], ["O", "2e", 0.3106, 0.25, 0.515], ["O", "2e", 0.7094, 0.25, 0.8028], ["O", "4f", 0.2779, 0.0228, 0.7991]], "relaxed_in": "r²SCAN", "starting_structure": "a calculated one from the Alexandria database"}, "values": {"electron_mass_mₑ": 9.9, "electron_masses_by_direction_mₑ": {"along b": 6.9, "along a": 8.9, "normal to the ab plane": 22}, "electron_density_of_states_mass_mₑ": 13, "effective_density_of_conduction_states_at_300_K_per_cm3": 1.2e+21, "conduction_bottom_at": "near k = (0.5, 0.38, −0.5)", "distance_to_the_next_conduction_band_eV": 0.0, "hole_mass_mₑ": 5.4, "hole_masses_by_direction_mₑ": {"along a": 3.4, "along b": 4.0, "normal to the ab plane": "over 50"}, "hole_density_of_states_mass_mₑ": 7.6, "effective_density_of_valence_states_at_300_K_per_cm3": 5.2e+20, "valence_top_at": "zone-boundary point k = (0.5, 0, −0.5)", "distance_to_the_next_valence_band_eV": 0.01}, "ground_state": {"method": "r²SCAN", "program": "dft", "energy_above_hull_meV_per_atom": 22, "magnetic_order": "none"}, "notes_on_the_results": {"notes": ["Holes, whose edge lies at the zone-boundary point k = (0.5, 0, −0.5): 3.35 mₑ along a, 3.98 along b and 120 normal to the ab plane, with a harmonic mean of 5.38. Their density-of-states mass, with all bands and valleys, is 7.59 mₑ. At the edge's own wavevector, the next band lies 0.04 eV lower. Among the states within 0.1 eV of the edge, that vertical distance falls to about 0.01 eV."], "on_the_method": {"known_error": "We have no test on bands as narrow as its electrons' and holes', whose masses depend strongly on the functional, and whose real carriers often hop as small polarons."}}, "run_times": {"this_property": ["r²SCAN single point with band energies, 5 runs (14 atoms, 40 k-points): from 7 s (bands at 282 k-points) to 19 s (bands at 320 k-points) on 16 vCPUs, summing to 54 s.", "BoltzTraP2, band interpolation and Boltzmann transport (14 atoms, 10 bands, 397 irreducible k-points): 7 s on 4 vCPUs (AMD EPYC).", "Together these used 15 vCPU-minutes."]}}